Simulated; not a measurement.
{"formula": "SrPd4In", "space_group": "F-43m", "property": "Bader charges", "method": {"name": "r²SCAN, with Bader's analysis of the density", "program": "our DFT code", "known_error": "In our tests on over 100 crystals, our DFT code's and VASP's mean charges of an element differed by 0.01 e in the median, and by about 0.3 e at most, in perchlorates, where our DFT code's match a calculation with all the electrons."}, "notes": ["A Bader charge is not an oxidation state: in a salt it's usually smaller, and in an alloy it also counts how the atoms share the space.", "Our own script averages the atoms' charges, and gives any maximum of the density on a bond between two like atoms of a non-metal or metalloid to those atoms.", "Electrons between the atoms, as in an electride, count as an atom's unless the density has a maximum there."], "values": {"mean_charges_e": {"Sr": 1.33, "Pd": -0.44, "In": 0.44}, "mean_basin_volumes_Å3": {"Sr": 16.5, "Pd": 18.9, "In": 20.9}}, "structure": {"cell": {"a": 7.674}, "sites": [["Sr", "4a", 0, 0, 0], ["Pd", "16e", 0.6242, 0.6242, 0.6242], ["In", "4c", 0.25, 0.25, 0.25]], "relaxed_in": "r²SCAN", "starting_structure": "a calculated one from the Alexandria database"}, "ground_state": {"method": "r²SCAN", "program": "our DFT code", "energy_above_hull_meV_per_atom": 88, "magnetic_order": "none"}, "run_times": {"this_property": ["Our DFT code, r²SCAN single point with Bader charges (6 atoms, 9×9×9 k-mesh): 10 s on 4 vCPUs (AMD EPYC)."]}}